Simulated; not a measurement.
{"formula": "Cs2KNiF6", "space_group": "I4/mmm", "property": "shifts of the vibrations at Γ with pressure", "method": {"name": "harmonic modes at Γ, from force constants by displacements in r²SCAN+U, in cells with 2% less and more volume, with the shape and atoms relaxed, in the same magnetic order", "program": "The DFT code, with our own scripts for the modes and their slopes", "known_error": "We haven't tested a magnet's slopes against measurement, but in 14 insulators without moments, half of 62 measured slopes, all under 10 cm⁻¹ per GPa, were met within 0.4."}, "notes": ["A Grüneisen parameter is −d ln ν/d ln V, and a slope is that times the frequency over the bulk modulus, both at zero pressure and 0 K.", "In our tests, two codes' Grüneisen parameters differed by up to 0.15 for lines above 170 cm⁻¹, and mostly by up to 0.4 for those from 90 to 150, and none under 90 was compared. For a line near 90 cm⁻¹ that pressure softens fast, they were −5.9 and −4.4.", "Polar modes are taken at their transverse frequencies.", "Wavevectors q are in the reciprocal axes of the conventional cell.", "The remaining notes are on the crystal's structure and ground state.", "In our tests on five chlorides and bromides, the gap in r²SCAN with a U was up to 1.5 eV too narrow. We have tested no fluoride, whose gap may be several eV too narrow.", "r²SCAN+U can choose the wrong magnetic order, or give one to a crystal that really has none.", "With a U, an order of the d orbitals can distort a crystal far more than it really does."], "caution": "Some of these results are doubtful; see the notes after them.", "values": {"highest_mode_slope_cm-1_per_GPa": 8.3, "highest_mode_gruneisen_parameter": 0.56, "least_gruneisen_parameter_of_modes_from_50_cm-1": 0.53, "modes": [{"frequency_cm-1": 69, "symmetry": "Eg", "allowed_in": "Raman", "gruneisen_parameter": 2.1, "slope_cm-1_per_GPa": 3.5, "kinetic_energy_and_motion": "Cs 100%"}, {"frequency_cm-1": 71, "symmetry": "B1g", "allowed_in": "Raman", "gruneisen_parameter": 2.1, "slope_cm-1_per_GPa": 3.7, "kinetic_energy_and_motion": "Cs 100%"}, {"frequency_cm-1": 85, "symmetry": "B2g", "allowed_in": "Raman", "gruneisen_parameter": 14.9, "slope_cm-1_per_GPa": 30.9, "kinetic_energy_and_motion": "F 100%; stretches Ni–F antisymmetrically"}, {"frequency_cm-1": 89, "symmetry": "A2u", "allowed_in": "infrared", "gruneisen_parameter": 2.8, "slope_cm-1_per_GPa": 6.0, "kinetic_energy_and_motion": "Cs 44%, F 29%, Ni 16%"}, {"frequency_cm-1": 89, "symmetry": "Eg", "allowed_in": "Raman", "gruneisen_parameter": 2.0, "slope_cm-1_per_GPa": 4.4, "kinetic_energy_and_motion": "F 100%; turns NiF₆ groups"}, {"frequency_cm-1": 92, "symmetry": "Eu", "allowed_in": "infrared", "gruneisen_parameter": 2.6, "slope_cm-1_per_GPa": 5.8, "kinetic_energy_and_motion": "Cs 44%, F 29%, Ni 16%"}, {"frequency_cm-1": 96, "symmetry": "A2g", "allowed_in": "neither Raman nor infrared", "gruneisen_parameter": 2.2, "slope_cm-1_per_GPa": 5.2, "kinetic_energy_and_motion": "F 100%; turns NiF₆ groups"}, {"frequency_cm-1": 159, "symmetry": "A2u", "allowed_in": "infrared", "gruneisen_parameter": 2.6, "slope_cm-1_per_GPa": 10.2, "kinetic_energy_and_motion": "K 79%, F 18%"}, {"frequency_cm-1": 164, "symmetry": "Eu", "allowed_in": "infrared", "gruneisen_parameter": 2.3, "slope_cm-1_per_GPa": 9.0, "kinetic_energy_and_motion": "K 78%, F 18%"}, {"frequency_cm-1": 197, "symmetry": "B1u", "allowed_in": "neither Raman nor infrared", "gruneisen_parameter": 0.75, "slope_cm-1_per_GPa": 3.6, "kinetic_energy_and_motion": "F 100%; bends NiF₆ groups"}, {"frequency_cm-1": 205, "symmetry": "Eu", "allowed_in": "infrared", "gruneisen_parameter": 0.7, "slope_cm-1_per_GPa": 3.5, "kinetic_energy_and_motion": "F 95%; bends NiF₆ groups"}, {"frequency_cm-1": 231, "symmetry": "B1g", "allowed_in": "Raman", "gruneisen_parameter": 0.55, "slope_cm-1_per_GPa": 3.1, "kinetic_energy_and_motion": "F 100%; bends NiF₆ groups"}, {"frequency_cm-1": 255, "symmetry": "Eg", "allowed_in": "Raman", "gruneisen_parameter": 0.58, "slope_cm-1_per_GPa": 3.6, "kinetic_energy_and_motion": "F 100%; bends NiF₆ groups"}, {"frequency_cm-1": 283, "symmetry": "A2u", "allowed_in": "infrared", "gruneisen_parameter": 0.66, "slope_cm-1_per_GPa": 4.5, "kinetic_energy_and_motion": "F 73%, Ni 25%; bends NiF₆ groups"}, {"frequency_cm-1": 314, "symmetry": "Eu", "allowed_in": "infrared", "gruneisen_parameter": 0.53, "slope_cm-1_per_GPa": 4.0, "kinetic_energy_and_motion": "F 77%, Ni 21%; bends NiF₆ groups"}, {"frequency_cm-1": 440, "symmetry": "A1g", "allowed_in": "Raman", "gruneisen_parameter": 1.03, "slope_cm-1_per_GPa": 11.0, "kinetic_energy_and_motion": "F 100%; stretches Ni–F"}, {"frequency_cm-1": 448, "symmetry": "Eu", "allowed_in": "infrared", "gruneisen_parameter": 1.04, "slope_cm-1_per_GPa": 11.3, "kinetic_energy_and_motion": "F 55%, Ni 44%; stretches Ni–F antisymmetrically"}, {"frequency_cm-1": 539, "symmetry": "A1g", "allowed_in": "Raman", "gruneisen_parameter": 0.72, "slope_cm-1_per_GPa": 9.4, "kinetic_energy_and_motion": "F 100%; stretches Ni–F"}, {"frequency_cm-1": 605, "symmetry": "A2u", "allowed_in": "infrared", "gruneisen_parameter": 0.56, "slope_cm-1_per_GPa": 8.3, "kinetic_energy_and_motion": "F 56%, Ni 44%; stretches Ni–F antisymmetrically"}], "bulk_modulus_GPa": 41, "percent_change_of_axes_for_1_percent_of_volume": {"a": 0.32, "c": 0.35}}, "structure": {"cell": {"a": 6.368, "c": 8.756}, "sites": [["Cs", "4d", 0, 0.5, 0.25], ["K", "2a", 0, 0, 0], ["Ni", "2b", 0, 0, 0.5], ["F", "4e", 0, 0, 0.2954], ["F", "8h", 0.2854, 0.2854, 0]], "relaxed_in": "r²SCAN+U (U = 2.4 eV on Ni)", "starting_structure": "a calculated one from the Materials Project"}, "ground_state": {"method": "r²SCAN+U", "program": "dft", "energy_above_hull_meV_per_atom": 0, "magnetic_order": "ferromagnetic", "kind_of_order_is_decided_in_this_method": false}, "notes_on_the_results": {"notes": ["Its harmonic spectrum, by frozen waves, has a mode of 34i cm⁻¹ at q = (1/2, 0, 1/2), so the crystal may distort at 0 K, and all of this is for the undistorted structure.", "The remaining notes are on the crystal's structure and ground state.", "The crystal's relaxation began in space group Fm-3m with 10 atoms in the primitive cell, and didn't keep that symmetry.", "The magnetic order is undecided, since the lowest states are too close to rank with confidence."]}, "run_times": {"this_property": ["r²SCAN+U relaxation in a fixed cell, 5 runs (10 atoms, 192 k-points, spin-polarised): from 10 s (1 step) to 22 s (5 steps) on 16 vCPUs (AMD EPYC), summing to 75 s.", "r²SCAN+U finite-difference Γ-point phonons with their ground state, 3 runs (10 atoms, 5×5×5 k-mesh, spin-polarised): 89 s to 2.6 min each on 16 vCPUs (Intel Xeon), summing to 6.0 min.", "Together these used 1.9 vCPU-hours."]}}